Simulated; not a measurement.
{"material": "amorphous Sb₅₃Se₄₇", "nominal_atomic_percent": {"Sb": 53.0, "Se": 47.0}, "how_its_cells_were_made": "A learned potential (a NEP) cooled 6 melts of about 100 atoms (starting temperature 1200 K) at 0.7 K/ps, under 0.3 GPa, and another, PET-MAD, annealed them. VASP, in r²SCAN+rVV10 without spin, then relaxed each glass's atoms and volume at 0 K. The melts were cooled under a load, which was chosen to bring six trial glasses near their measured densities. So fast a quench leaves more disorder than a real glass has, and the composition may really crystallise or unmix.", "cell": "Number 6 of 6. One cell's values scatter about the glass's.", "atoms_in_the_cell": {"Sb": 54, "Se": 48}, "structure": {"method": "A learned potential's quench, last relaxed in r²SCAN+rVV10 by our DFT code.", "cubic_cell_side_angstrom": 14.602, "positions_angstrom": {"Sb": [[2.47, 8.79, 0.45], [8.86, 6.82, 12.8], [5.96, 13.7, 10.37], [13.62, 9.57, 12.71], [5.55, 10.04, 4.46], [13.46, 0.42, 5.48], [3.71, 13.62, 13.37], [6.0, 3.42, 9.5], [6.0, 3.29, 6.06], [0.04, 8.26, 3.5], [4.61, 13.91, 4.4], [6.49, 12.04, 8.0], [12.9, 14.53, 9.46], [5.69, 8.6, 10.37], [1.14, 12.22, 3.43], [14.59, 12.69, 0.81], [2.17, 14.09, 7.34], [2.12, 0.19, 11.26], [4.26, 10.23, 8.39], [12.98, 4.16, 0.9], [9.59, 5.1, 6.25], [9.55, 13.58, 12.35], [2.21, 5.8, 1.87], [14.31, 7.34, 7.52], [3.09, 4.51, 13.99], [8.0, 10.33, 9.89], [8.51, 14.51, 4.58], [14.26, 6.76, 12.32], [9.24, 2.75, 14.57], [3.2, 2.63, 3.86], [3.0, 6.14, 9.96], [5.72, 5.33, 0.31], [8.66, 8.47, 2.73], [10.55, 3.37, 4.06], [0.07, 4.46, 5.41], [13.68, 3.49, 10.54], [10.35, 8.71, 7.83], [10.78, 9.75, 14.52], [11.77, 10.15, 4.69], [9.44, 13.6, 8.29], [5.11, 9.83, 14.27], [10.4, 13.77, 2.43], [1.97, 0.27, 0.67], [8.27, 4.0, 2.41], [7.7, 0.3, 0.39], [1.38, 11.0, 13.53], [0.66, 3.53, 2.74], [6.97, 7.64, 7.04], [6.84, 1.51, 2.89], [13.64, 10.21, 9.87], [5.53, 1.31, 13.32], [7.27, 11.83, 12.2], [9.93, 4.19, 10.58], [13.18, 0.32, 13.46]], "Se": [[2.3, 6.97, 12.42], [0.57, 2.01, 13.59], [6.0, 8.28, 2.6], [7.25, 4.12, 13.17], [2.32, 9.52, 2.98], [5.22, 5.19, 7.72], [4.48, 8.39, 6.41], [11.43, 1.36, 1.55], [4.52, 2.59, 0.78], [2.53, 12.78, 9.55], [8.71, 10.63, 1.3], [6.79, 12.68, 3.6], [9.56, 6.86, 0.95], [3.31, 12.15, 5.94], [11.91, 4.49, 8.89], [7.5, 6.07, 4.98], [11.17, 5.32, 12.63], [11.13, 0.88, 7.67], [9.77, 9.21, 12.19], [0.81, 5.19, 8.96], [2.11, 3.02, 6.18], [14.22, 9.78, 5.62], [11.25, 12.32, 13.93], [12.36, 13.08, 4.11], [10.74, 12.42, 10.27], [11.3, 7.59, 5.58], [14.08, 6.49, 0.33], [14.55, 13.4, 11.75], [13.01, 9.88, 2.21], [8.12, 0.56, 9.98], [3.8, 3.81, 10.89], [14.3, 13.16, 7.14], [1.52, 6.63, 5.64], [11.24, 11.05, 7.32], [1.06, 0.23, 4.07], [4.18, 10.23, 11.78], [8.55, 6.24, 9.95], [8.34, 2.86, 7.06], [0.07, 1.8, 8.83], [11.83, 1.56, 11.42], [7.79, 9.91, 5.8], [12.15, 8.1, 9.68], [4.19, 5.01, 3.49], [1.19, 8.96, 8.95], [5.05, 1.58, 7.83], [6.05, 7.59, 13.39], [3.5, 12.82, 2.32], [12.06, 5.28, 3.06]]}}, "density": {"method": "The volume that VASP's r²SCAN+rVV10 gave after the learned potential's quench.", "known_error": "It was about 4% under the measured density in 32 chalcogenide glasses and films.", "g_per_cm3": 5.53}, "thermal_conductivity": {"method": "Calculated by the harmonic theory of Allen and Feldman, in r²SCAN+rVV10 without spin, by our plane-wave PAW DFT code. That relaxed the cell's atoms again at its volume, to 0.003 eV/Å, and found its force constants by perturbation theory, at 300 eV and Γ. They were interpolated to 4×4×4 wavevectors. The long-ranged forces of the Born charges are left out in this cell, where the filled and empty levels at that k-point, which may be a defect's, lie within 0.5 eV, and the levels there are smeared by 0.05 eV. A mode's diffusivity sums its couplings to the others by the heat flux, and we gave that sum's delta function a Gaussian's standard deviation of 0.32 meV, which is four spacings of the lower half of the modes. The modes have Bose–Einstein statistics, and the structure is frozen at every temperature. Anharmonicity, the long free paths of sound waves, any electrons' heat and a film's interfaces are left out.", "known_error": "It usually reads low, and it failed its check on changes. For about 35 chalcogenide glasses and films at room temperature, it gave a median of about 0.75 of the measured value, and 0.6 to 1.15 for eight in ten. Most bulk selenides read about 0.7, as did Ge₂Sb₂Te₅, the best-measured film, while one laboratory's films and two Te-rich glasses mostly read high. It followed the changes among bulk Ge–Ga–Se glasses, but among like tellurides it did worse than assuming none. Other temperatures are unchecked, and many such glasses soften or crystallise below 600 K.", "cautions": ["Some of these results are doubtful; see the notes after them."], "at_300_k_w_per_m_k": 0.168, "along_x_y_and_z_at_300_k_w_per_m_k": [0.169, 0.152, 0.183], "by_temperature_w_per_m_k": {"100 K": 0.154, "150 K": 0.162, "200 K": 0.165, "250 K": 0.167, "300 K": 0.168, "400 K": 0.169, "500 K": 0.17, "600 K": 0.17}, "notes_on_the_results": {"cautions": ["In this cell, some interpolated modes away from Γ are imaginary, and are left out."]}}, "run_times": ["r²SCAN+rVV10 relaxation, perturbation theory and Allen–Feldman sums in our DFT code (102 atoms): 1,036 s on 16 vCPUs (AMD EPYC)."]}